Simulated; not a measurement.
{"fragment": "CCCC", "formula": "C4", "face": "NiAl(110)", "about": "Part of a survey of atoms and small clusters of C, B, Si and P, some with N or O, which a precursor or co-reactant might leave in the thermal atomic layer deposition of NiAl on itself. The slab was cut from the crystal at rev-vdW-DF2's lattice (a = 2.881 Å), and is 6.2 Å thick, with its lowest 50% of atoms held and Al and Ni outermost. In rev-vdW-DF2 it had the lowest surface energy of 8 endings of 5 low-index faces that aren't polar, each in its smallest cell, at chemical potentials midway between those of the film's equilibria with its two neighbouring solids. In rev-vdW-DF2's tests of this slab with Cl, CO and an adatom, a finer k-mesh than the energies' moved an energy of adsorption by up to 0.02 eV (1.2%), a wider cell (where the site was the same) by 0.01 eV (1.1%), and more held layers by 0.04 eV (2.9%), where the percentages are of those energies' mean size.", "method": "Plane-wave PAW DFT. rev-vdW-DF2 made the structures and vibrations, from starts that learned potentials proposed, and r²SCAN+rVV10, optB88-vdW and RPBE are single points on those structures. optB88-vdW is close kin to rev-vdW-DF2, so their agreement shows little, and RPBE has no dispersion, so it binds large fragments too weakly. A star marks what is adsorbed. Each fragment is alone in its cell on a clean face, where a film that grows is crowded and rough. Energies are electronic, with no zero-point energy unless they say so. The slab is Al32Ni32, with its lowest 32 atoms held, in a cell of 0.94 nm² by 20 Å, with a dipole correction. Its k-mesh is 2×2 shifted for structures and 3×3 for energies, which are extrapolated from a Gaussian smearing of 0.2 eV. Each energy had a search for lower electronic states. rev-vdW-DF2's also tested for a magnet, and the other methods have spin only where it found one. Free molecules and solids were relaxed in rev-vdW-DF2 too, in cells and meshes of their own, and each method has one cutoff for them and the slab. Atoms count as bonded within 1.22 times the sum of their covalent radii plus 0.1 Å, and hollows of different stacking aren't told apart. Wavenumbers are with the slab held still, so by the reduced mass the stretch of a bond to one of its atoms is too low, by up to about half where that atom is much the lighter.", "search": "The learned potential PET-MAD relaxed 112 starts, which were made by docking it at random sites. It then tried 64 changes to the lowest. Another learned potential relaxed 144 more starts. DFT relaxed 5 of the proposed structures.", "known_errors": ["Against 9 binding energies of H, O and small molecules on Ru, Rh and Ir, derived from measurements, the mean absolute error was 0.33 eV (29% of the mean size) in rev-vdW-DF2, 0.49 (43%) in r²SCAN+rVV10, 0.33 (29%) in optB88-vdW and 0.29 (25%) in RPBE. In rev-vdW-DF2, all of them were too strong. RPBE's error is mostly that of NH₃ and two alkanes, which it binds too weakly or not at all. In rev-vdW-DF2, 7 differences between them of over 0.2 eV (0.61 on average) were 25% off, and 100% had the right sign. So rev-vdW-DF2 missed our pass mark (0.2 eV and 25%, with differences under 50% off and 85% right in sign). Trends between faces are barely tested. No measured case had a halogen, a precursor or a large ligand, or was on Mo or a compound.", "No measured case had B, Si, P, a bare cluster or a C–C scission, and the error in an energy of formation grows with each atom.", "A random 75 early fragments were searched again, about three times as hard and from another seed. In rev-vdW-DF2 that found a state over 0.1 eV lower (3% of a mean formation energy) in 6 of them, by at most 0.8 eV. The larger ones among them had had about 50 to 65 starts on PET-MAD, where later ones have 112."], "formation_energy_eV": {"reaction": "4 CH4(g) → CCCC* + 8 H2(g)", "rev-vdW-DF2": 8.13, "r²SCAN+rVV10": 8.68, "optB88-vdW": 8.06, "RPBE": 9.33, "range": "1.27 eV, 15% of their mean size (0.62 eV without RPBE)", "signs": "agree"}, "formation_energy_per_atom_eV": {"rev-vdW-DF2": 2.03, "r²SCAN+rVV10": 2.17, "optB88-vdW": 2.02, "RPBE": 2.33}, "in_rev-vdW-DF2": {"bonded": "C to 2 Al and 1 Ni (×2); C to 1 Al and 1 Ni (×2)", "bonds_to_the_slab_Å": {"C1–Al(s)": [1.99, 2.21], "C1–Ni(s)": [2.05], "C2–Ni(s)": [2.1], "C2–Al(s)": [2.36], "C3–Ni(s)": [2.1], "C3–Al(s)": [2.36], "C4–Al(s)": [1.99, 2.21], "C4–Ni(s)": [2.05]}, "own_bonds_Å": {"C1–C2": 1.31, "C2–C3": 1.35, "C3–C4": 1.31}, "bader_charge_e": -2.5, "bader_charges_e": {"C1": -0.83, "C2": -0.42, "C3": -0.42, "C4": -0.83}, "work_function_eV": {"clean": 4.89, "with_it": 4.86}, "d_band_centre_of_the_bonded_atoms_when_clean_eV": -1.53, "largest_move_of_a_slab_atom_Å": 0.29, "wavenumbers_cm-1": "229 239 267 297 312 329 360 399 416 933 1583 1808", "poses_and_their_eV_above_it_on_the_structures_mesh": [["C to 2 Al and 1 Ni (×2); C to 1 Al and 1 Ni (×2)", 0.0], ["C to 1 Al and 2 Ni (×2); C to 1 Al and 1 Ni (×2)", 0.08], ["C to 2 Al and 2 Ni; C to 1 Al and 1 Ni (×2); C to 1 Al and 2 Ni", 0.09], ["C to 1 Al and 1 Ni (×4)", 0.26]], "structure_Å": "C1 0.00 0.00 1.33; C2 0.12 -1.29 1.51; C3 0.16 -2.64 1.51; C4 0.28 -3.93 1.33; Al(s) 0.14 1.60 0.15; Al(s) -1.58 -0.73 -0.03; Ni(s) 1.24 -0.68 -0.16; Al(s) 1.86 -3.20 -0.03; Ni(s) -0.96 -3.25 -0.16; Al(s) 0.14 -5.53 0.14"}, "run_times": ["a search for a fragment's poses with the learned potential PET-MAD (68 atoms): 208 s on 16 vCPUs (AMD EPYC).", "relaxations with a learned potential, and not DFT (68 atoms): 12 s on one shared H100.", "rev-vdW-DF2 relaxation of a slab, 6 runs (64 to 68 atoms): 23 to 80 s each on 16 vCPUs (AMD EPYC, Intel Xeon).", "rev-vdW-DF2 single point on a slab, with a search for lower electronic states, 4 runs (64 to 68 atoms): 11 to 183 s each on 16 vCPUs (AMD EPYC).", "r²SCAN+rVV10 single point on a slab, with a search for lower electronic states, 2 runs (64 to 68 atoms): 55 to 165 s each on 16 vCPUs (AMD EPYC, Intel Xeon).", "optB88-vdW single point on a slab, with a search for lower electronic states, 2 runs (64 to 68 atoms): 19 to 48 s each on 16 vCPUs (AMD EPYC, Intel Xeon).", "RPBE single point on a slab, with a search for lower electronic states, 2 runs (64 to 68 atoms): 16 to 21 s each on 16 vCPUs (AMD EPYC).", "rev-vdW-DF2 force constants of an adsorbate by finite differences in the DFT code (68 atoms): 292 s on 16 vCPUs (Intel Xeon)."]}